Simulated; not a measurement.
{"formula": "AlHBr4", "space_group": "C2/c", "property": "band gap", "method": {"name": "HSE06, without phonons or spin–orbit coupling, but for the values that name the coupling", "program": "dft"}, "notes": ["HSE06's band edges were sought on its k-mesh, at points where the ground state's bands lie at or near their edges, and where its own levels pointed to a narrower gap. So a place that symmetry doesn't fix is usually taken from those bands, and is only rough.", "Coordinates of k are in the reciprocal axes of the conventional cell."], "structure": {"cell": {"a": 5.997, "b": 17.793, "c": 6.347, "beta": 93.93}, "sites": [["Al", "4e", 0, 0.0517, 0.25], ["H", "4e", 0, 0.6446, 0.25], ["Br", "8f", 0.2321, 0.0492, 0.5869], ["Br", "8f", 0.2458, 0.1523, 0.1133]], "relaxed_in": "r²SCAN+rVV10", "starting_structure": "a calculated one from the Alexandria database"}, "values": {"band_gap_eV": 4.98, "gap_type": "direct", "valence_top_at": "near k = (0, 0.38, 0)", "conduction_bottom_at": "near k = (0, 0.38, 0)", "least_direct_gap_eV": 4.98, "band_gap_with_spin_orbit_eV": 4.91}, "ground_state": {"method": "r²SCAN+rVV10", "program": "dft", "energy_above_hull_meV_per_atom": 58, "band_gap_eV": 4.37, "magnetic_order": "none"}, "notes_on_the_results": {"notes": ["The valence bands are as high at the zone-boundary point k = (0, 1, 0), to within 0.01 eV.", "The gap with spin–orbit coupling is HSE06's, less the 0.07 eV that the coupling takes from the gap in r²SCAN on this structure."], "on_the_method": {"known_error": "In our tests on ten ionic halides to which it gave 4 to 6 eV, HSE06 was 1.1 to 2.6 eV narrower than the measured band gap."}}, "run_times": {"this_property": ["HSE06 single point with band energies (12 atoms, 20 k-points, bands at 7 k-points): 16 s on 16 vCPUs (Intel Xeon).", "r²SCAN single point, 2 runs (12 atoms): 13 s (36 k-points) and 14 s (108 k-points) on 4 vCPUs (Intel Xeon).", "r²SCAN single point with band energies (12 atoms, 36 k-points, bands at 65 k-points): 4 s on 16 vCPUs (AMD EPYC).", "r²SCAN single point with band energies (12 atoms, 36 k-points, bands at 11 k-points): 16 s on 4 vCPUs (Intel Xeon).", "r²SCAN+SOC single point with band energies (12 atoms, 36 k-points, with a search for the band edges over many further k-points): 7 s on 16 vCPUs (AMD EPYC).", "Together these used 10 vCPU-minutes.", "Of these, the runs added for a study of the band edges with spin–orbit coupling (methods run: r²SCAN, r²SCAN+SOC) used 5.8 vCPU-minutes.", "A calculation may also rest on runs that weren't added for it."]}}